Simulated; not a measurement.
{"formula": "Mn22CoC6", "space_group": "Fm-3m", "property": "magnetic ground state among collinear orders", "method": {"name": "r²SCAN", "program": "dft", "known_error": "On metals of V to Ni other than oxides and halides in our tests, it told rightly whether a magnet has a net moment or is an antiferromagnet in 82 of 96, made strong magnets' net moments 14% too large on average, and gave moments to 13 of 22 that have no magnetic order. Its competing phases and elements may have used any of our builds. Put on one zero, their energies agreed within 0.13 meV per atom in nine of ten, but about one magnetic run in fifty ended in another state."}, "notes": ["The moments are spins alone, and a site's is that within a sphere whose radius is about 0.4 of its atom's shortest bond.", "A label such as Mn1 counts that element's sites, in the structure's order.", "The polarisation is averaged over about 0.1 eV.", "Moments that are too large can reverse the polarisation's sign, as they do in iron.", "r²SCAN puts the magnetic metals Cr, Fe and Co too low in energy beside many of their compounds, so one that has been made can seem unstable, most of all where that element is among its competing phases.", "In our tests r²SCAN made most magnetic metals' net moments too large, a few by over half. A weak moment can be several times too large, and even a large one may not be real.", "r²SCAN's large moments on Mn made several metals' volumes over 5% too large in our tests."], "caution": "Some of these results are doubtful; see the notes after them.", "values": {"magnetic_order": "ferrimagnetic", "kind_of_order_is_decided_in_this_method": false, "net_moment_μB_per_formula_unit": 0.96, "magnetisation_T": 0.037, "site_moments_μB": {"Mn1": [3.5, -3.5], "Mn2": {"from": -2.81, "to": 2.76}, "Mn3": {"from": -2.94, "to": 2.82}, "Co": 1.17, "C": [0.06, -0.06, 0.01, -0.01]}, "spin_polarisation_at_fermi_level_percent": 2, "list_of_orders": [{"order": "the ground state's order (spins opposed in all of the Mn1–Mn2 pairs at 2.47 Å, all of the Mn3–Mn3 pairs at 2.48 Å, all of the Mn2–Mn2 pairs at 2.50 Å and half of the Co–Mn3 pairs at 2.55 Å)", "energy_meV_per_magnetic_atom": -200}, {"order": "spins opposed in all of the Mn1–Mn2 pairs at 2.47 Å, all of the Mn3–Mn3 pairs at 2.48 Å, half of the Mn2–Mn2 pairs at 2.50 Å and 5/12 of the Co–Mn3 pairs at 2.55 Å", "energy_meV_per_magnetic_atom": -198}, {"order": "spins opposed in all of the Mn1–Mn2 pairs at 2.47 Å, 2/3 of the Mn3–Mn3 pairs at 2.48 Å, all of the Mn2–Mn2 pairs at 2.50 Å and half of the Co–Mn3 pairs at 2.55 Å (0.8 μB on Co)", "energy_meV_per_magnetic_atom": -177}, {"order": "parallel spins (1.7 μB on Co)", "energy_meV_per_magnetic_atom": 0}]}, "structure": {"cell": {"a": 10.704}, "sites": [["Mn", "8c", 0.25, 0.25, 0.25], ["Mn", "32f", 0.3831, 0.3831, 0.3831], ["Mn", "48h", 0, 0.1681, 0.1681], ["Co", "4a", 0, 0, 0], ["C", "24e", 0.2826, 0, 0]], "relaxed_in": "r²SCAN", "starting_structure": "a calculated one from the Alexandria database"}, "ground_state": {"method": "r²SCAN", "program": "dft", "energy_above_hull_meV_per_atom": 99}, "notes_on_the_results": {"notes": ["By their coarse meshes of k-points, the list's energies can be several meV off.", "The magnetic order is undecided, since the lowest states are too close to rank with confidence. One of them has opposed spins and no net moment, and the values are for another. Spins are opposed in all of the Mn1–Mn2 pairs at 2.47 Å and in all of the Mn3–Mn3 pairs at 2.48 Å.", "This is the lowest state found from 99 collinear starts. The list's distances and energies, per Mn or Co atom, are from rougher runs with fewer k-points, on one structure close to the final one. With the two compared states relaxed and with the full k-points, this state lies 90 meV per Mn or Co atom below the state that parallel spins led to. Some spins of a parallel start turned over by themselves, so there is no relaxed parallel state to compare with. The list leaves out further states, from −147 up.", "By our own fit to the orders' energies, the couplings compete. So a non-collinear order, which this search leaves out, may be lower.", "In its magnetic order, a distortion strains the crystal by up to 1.1% and shifts atoms by up to 0.09 Å, which is averaged out in the structure that is given."]}}